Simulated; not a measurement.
{"formula": "NpSi", "space_group": "Pnma", "property": "orbital make-up of the electronic states", "method": {"name": "r²SCAN, with Löwdin's projections of the states", "program": "our DFT code", "known_error": "In our tests on 61 crystals, our DFT code and VASP agreed within 0.05 eV on a centre and 1 point on a share nine times in ten, but another choice of orbitals often changes a share by 10 to 60% of itself, and typically moves a centre by 0.1 eV, or by 0.3 for an early metal's d and 0.7 for a metal's p."}, "notes": ["Our DFT code projects the states on free atoms' orbitals, made orthogonal by Löwdin's method, and our own script averages over energy, so counts and shares are approximate.", "A shell's centre is the mean energy of the middle 80% of its filled states, over all its element's atoms, and its marks are the means around their 10% and 90% points. Its count includes its share of the bonds, so a formally empty shell has one too.", "Energies are from the Fermi level, and states are counted down to −12 eV, or −17 for Np 6d and Si 3p. A shell may have gaps between its marks, so its centre is a mean and needn't be a level. Weight in a distant band can pull a mark far out, and the centre too.", "In reality the 5f states of Np are much changed by spin–orbit coupling and by correlation, which are left out, so their figures are only a rough guide.", "Densities of states are of both spins, and are converged to about 5%, except beside narrow peaks and in dips. Those at the Fermi level are averaged over about 0.1 eV, so beside a steep edge they take in its tail.", "The rest of the states lies in shells that aren't named, such as most elements' outer s, or in no orbital, as between the atoms. Most metals' empty p shells aren't projected on, so their neighbours' counts and shares take in part of that weight.", "The d shell of Np is wide enough to take in part of the neighbours' states, so its weight in the filled states and at the Fermi level can be too high.", "The remaining notes are on the crystal's structure and ground state.", "A partly filled 5f shell has several states in r²SCAN, and a calculation can end in one that is up to 0.1 eV per atom above the lowest, with another gap and another ranking of the magnetic orders. In our tests, r²SCAN's volumes for metals with moments on uranium, plutonium or americium ran from 6% too small to 15% too large.", "The ground state's moments on neptunium are the spins alone, without the orbital moments that spin–orbit coupling brings. The real moments on neptunium, and their order, may be quite different, and in many such metals they vanish.", "DFT can miss strong correlation in the 5f bands of neptunium, so the real states at the Fermi level may be quite different.", "r²SCAN can give a metal moments that are too large, or that the real one lacks, and can choose the wrong order."], "caution": "The crystal's structure or ground state is in some doubt; see the notes after the results.", "structure": {"cell": {"a": 8.048, "b": 3.882, "c": 5.787}, "sites": [["Np", "4c", 0.1772, 0.25, 0.1073], ["Si", "4c", 0.0334, 0.25, 0.6189]], "relaxed_in": "r²SCAN", "starting_structure": "a measured one from the Crystallography Open Database"}, "values": {"filled_shells": {"Np 6d": {"electrons_per_atom": 2.4, "centre_eV": -2.53, "lower_mark_eV": -7.3, "upper_mark_eV": -0.5}, "Np 5f": {"electrons_per_atom": 4.1, "centre_eV": -1.02, "lower_mark_eV": -1.7, "upper_mark_eV": -0.5}, "Si 3p": {"electrons_per_atom": 2.7, "centre_eV": -3.09, "lower_mark_eV": -6.7, "upper_mark_eV": -1.2}}, "states_at_the_fermi_level_per_eV_per_atom": 0.61, "mean_states_per_eV_per_atom_in_ranges_from_the_fermi_level": {"−1.5 to 0 eV": 1.69, "−0.3 to 0 eV": 0.6, "0 to 0.3 eV": 0.69, "0 to 1.5 eV": 1.51}, "shares_at_the_fermi_level_percent": {"Np 6d": 45, "Np 5f": 34, "Si 3p": 13, "the rest": 8}, "states_at_the_fermi_level_per_eV_per_atom_of_its_element": {"Np 6d": 0.55, "Np 5f": 0.41, "Si 3p": 0.16}}, "ground_state": {"method": "r²SCAN", "program": "our DFT code", "energy_above_hull_meV_per_atom": 0, "magnetic_order": "ferromagnetic", "kind_of_order_is_decided_in_this_method": false}, "notes_on_the_results": {"notes": ["Within 1.5 eV of the Fermi level the density of states, per eV and atom and averaged over about 0.1 eV, is highest (3.25) at −1.15 eV. It stays above half of that from −1.43 to −0.68 eV. Within 1.5 eV of the Fermi level it is lowest (0.58) at −0.25 eV.", "The remaining notes are on the crystal's structure and ground state.", "Its volume ends 7% larger than in the measured structure from which it began, which is beyond the usual error.", "The magnetic order is undecided, since an order that lay near or below parallel spins in rougher runs has no final run on this structure."]}, "run_times": {"this_property": ["Our DFT code, r²SCAN single point with density of states (16 atoms, 150 k-points, 864-point k-mesh for the density of states, spin-polarised): 4.9 min on 16 vCPUs (AMD EPYC)."]}}